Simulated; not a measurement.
{"formula": "YbF2", "space_group": "P4_2/mnm", "property": "relaxed structure and formation energy", "method": {"name": "r²SCAN", "program": "our DFT code", "known_error": "On oxides and halides in our tests, it missed measured formation enthalpies by 0.07 eV per atom and volumes by 1% on average. Its competing phases and elements may have used any of our builds. Put on one zero, their energies agreed within 0.13 meV per atom in nine of ten, but about one magnetic run in fifty ended in another state."}, "notes": ["A learned potential took the relaxation's first steps, and DFT finished it. No distortion of lower symmetry was looked for, except any that an order of spins or orbitals brings, so the crystal may be unstable against one.", "The values with spin–orbit coupling rest on a further run, with no atom moved and the spins started along c. All the others leave it out. In our tests on six compounds, our DFT code and VASP differed by 0.01 eV per atom on average in the coupling's effect on the formation energy.", "The hull is built from a list of measured and predicted phases of these elements, in the same method. Most of those were relaxed by a learned potential and then loosely by DFT, which in a few left the potential's cell as it was.", "The formation energy is relative to fcc Yb and F₂ molecules.", "The relaxed crystal is itself among the listed phases, one from the Materials Project.", "r²SCAN binds trivalent Yb too weakly, by about 0.6 eV for each Yb atom beyond its usual error, and divalent YbCl₂ by 0.4, in our tests against measurement.", "r²SCAN can give a metal moments that are too large, or that the real one lacks, and can choose the wrong order."], "caution": "Some of these results are doubtful; see the notes after them.", "structure": {"cell": {"a": 5.262, "c": 3.657}, "sites": [["Yb", "2a", 0, 0, 0], ["F", "4f", 0.3082, 0.3082, 0]], "relaxed_in": "r²SCAN", "before_relaxation": {"source": "a calculated one from the Alexandria database", "space_group": "P4_2/mnm", "cell": {"a": 5.357, "c": 3.704}, "sites": [["Yb", "2a", 0, 0, 0], ["F", "4f", 0.3079, 0.3079, 0]]}}, "values": {"formation_energy_eV_per_atom": -3.923, "energy_above_hull_meV_per_atom": 102, "cohesive_energy_eV_per_atom": 5.18, "band_gap_eV": 0.0, "states_at_fermi_level_per_eV_per_atom": null, "unenhanced_sommerfeld_coefficient_mJ_per_K2_per_mol_of_atoms": null, "density_g_per_cm3": 6.92, "volume_Å3_per_atom": 16.88, "magnetic_order": "ferromagnetic", "kind_of_order_is_decided_in_this_method": false, "net_moment_μB_per_formula_unit": 0.07, "formation_energy_with_spin_orbit_eV_per_atom": -3.896, "band_gap_with_spin_orbit_eV": 0.0, "states_at_fermi_level_with_spin_orbit_per_eV_per_atom": null, "dimensions_of_bonding": 3, "is_polar": false, "nearest_neighbours_Å": {"Yb–F": 2.29}, "neighbours": {"Yb": "6 F (2 at 2.29 and 4 at 2.32 Å) [YbF₆ octahedron, angles 76 to 104°]", "F": "3 Yb (1 at 2.29 and 2 at 2.32 Å)"}, "shortest_distances_of_other_pairs_Å": {"Yb–Yb": 3.66}, "lowest_mixture_of_other_formulas": [{"formula": "YbF3", "space_group": "Pnma", "share_of_atoms": 0.889, "formation_energy_eV_per_atom": -4.123, "structure_is_from": "the Materials Project"}, {"formula": "Yb", "space_group": "Im-3m", "share_of_atoms": 0.111, "formation_energy_eV_per_atom": -0.024, "lies_below_the_elements_reference": true, "structure_is_from": "the Materials Project"}], "energy_above_that_mixture_meV_per_atom": -256}, "measured": ["Measured on YbF2 (Fm-3m): density 7.985 g/cm³ (293 K).", "Measured on YbF2 (Fm-3m): formation enthalpy -4.09 eV/atom (298 K).", "Measured on YbF2 (Fm-3m): formation enthalpy -1184 kJ/mol (298 K)."], "notes_on_the_results": {"notes": ["Through its 6 F, Yb shares edges with 2 Yb, and corners with 8 Yb (Yb–F–Yb 128°).", "The crystal lies 102 meV per atom above another structure of this formula, one built by analogy with a form of CaF₂, in space group Fm-3m. That structure has a formation energy of −4.026 eV per atom and 14.2 Å³ per atom, and is listed with 3 atoms in its primitive cell. On its own mesh of k-points, that structure's gap is zero in r²SCAN.", "The magnetic order is undecided, since no order with opposed spins was tried.", "It has no gap, as the valence and conduction bands overlap, by at least 0.15 eV. r²SCAN puts ytterbium's filled 4f states too high, which often closes a gap, and then makes its magnetic order unreliable. In that functional the crystal's electrons nearly fill whole bands, so the real one may well be a semiconductor.", "Its moment on Yb probably comes from its 4f states lying too high, since divalent Yb has none.", "No value is given for the states at the Fermi level or the Sommerfeld coefficient, since the states vary too steeply with energy there for an average to describe them."]}, "run_times": {"relaxation_and_ground_state": ["The learned potential PET-MAD, first guess at the structure, which DFT may not use (6 atoms): 10 s on 4 vCPUs (Intel Xeon).", "Our DFT code, r²SCAN single point, 4 runs (6 atoms, spin-polarised): from 8 s (72 k-points) to 73 s (882 k-points) on 4 vCPUs (Intel Xeon), summing to 1.9 min.", "Our DFT code, r²SCAN relaxation (6 atoms, 350 k-points, spin-polarised, 7 steps): 70 s on 16 vCPUs (Intel Xeon).", "Our DFT code, r²SCAN single point, 2 runs (6 atoms): 8 s (180 k-points, light settings) and 16 s (882 k-points) on 4 vCPUs (Intel Xeon).", "Our DFT code, r²SCAN single point with band energies (6 atoms, 882 k-points, bands at 213 k-points, spin-polarised): 14 s on 16 vCPUs (AMD EPYC).", "Our DFT code, r²SCAN single point with density of states (6 atoms, 250 k-points, 2,000-point k-mesh for the density of states, spin-polarised): 16 s on 16 vCPUs (Intel Xeon).", "Our DFT code, r²SCAN+SOC single point with density of states (6 atoms, 250 k-points, 2,000-point k-mesh for the density of states): 12 s on 16 vCPUs (AMD EPYC).", "Together these used 40 vCPU-minutes."]}}